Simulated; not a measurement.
{"formula": "SrGa2P2", "space_group": "R-3m", "property": "orbital make-up of the electronic states", "method": {"name": "r²SCAN, with Löwdin's projections of the states", "program": "our DFT code", "known_error": "In our tests on 61 crystals, our DFT code and VASP agreed within 0.05 eV on a centre and 1 point on a share nine times in ten, but another choice of orbitals often changes a share by 10 to 60% of itself, and typically moves a centre by 0.1 eV, or by 0.3 for an early metal's d and 0.7 for a metal's p."}, "notes": ["Our DFT code projects the states on free atoms' orbitals, made orthogonal by Löwdin's method, and our own script averages over energy, so counts and shares are approximate.", "A shell's centre is the mean energy of the middle 80% of its filled states, over all its element's atoms, and its marks are the means around their 10% and 90% points. Its count includes its share of the bonds, so a formally empty shell has one too.", "Energies are from the valence-band top, and states are counted down to −17 eV. A shell may have gaps between its marks, so its centre is a mean and needn't be a level. Weight in a distant band can pull a mark far out, and the centre too.", "The shares of the highest filled and the lowest empty state are means over any states that are degenerate with them. Those within 0.3 eV can differ, since a flatter band nearby can outweigh that state.", "The rest of the states lies in shells that aren't named, such as most elements' outer s, or in no orbital, as between the atoms. Most metals' empty p shells aren't projected on, so their neighbours' counts and shares take in part of that weight.", "The empty d shell of Sr is projected on for the shares, and not for the counts.", "The d shell of Sr is wide enough to take in part of the neighbours' states, so its weight in the filled states can be too high."], "caution": "The crystal's structure or ground state is in some doubt; see the notes after the results.", "structure": {"cell": {"a": 3.919, "c": 25.236}, "sites": [["Sr", "3a", 0, 0, 0], ["Ga", "6c", 0, 0, 0.4518], ["P", "6c", 0, 0, 0.2523]], "relaxed_in": "r²SCAN", "starting_structure": "a calculated one, made by putting other elements into a structure from the Materials Project or the Crystallography Open Database and relaxing it with the learned potential PET-OMat"}, "values": {"filled_shells": {"Ga 4s": {"electrons_per_atom": 1.1, "centre_eV": -7.68, "lower_mark_eV": -12.1, "upper_mark_eV": -3.7}, "Ga 4p": {"electrons_per_atom": 1.9, "centre_eV": null, "lower_mark_eV": null, "upper_mark_eV": -2.1}, "P 3p": {"electrons_per_atom": 4.1, "centre_eV": -3.68, "lower_mark_eV": -6.9, "upper_mark_eV": -2.0}}, "shares_within_0.3_eV_of_the_valence_band_top_percent": {"P 3p": 65, "Ga 4p": 14, "Ga 4s": 10, "Sr 4d": 6, "the rest": 6}, "shares_within_0.3_eV_of_the_conduction_band_bottom_percent": {"Sr 4d": 53, "P 3p": 16, "Ga 4p": 11, "Ga 4s": 6, "the rest": 14}, "shares_of_the_highest_filled_state_percent": {"P 3p": 73, "Ga 4s": 11, "Ga 4p": 11, "the rest": 5}, "shares_of_the_lowest_empty_state_percent": {"Sr 4d": 50, "P 3p": 17, "Ga 4p": 11, "Ga 4s": 6, "the rest": 16}}, "ground_state": {"method": "r²SCAN", "program": "our DFT code", "energy_above_hull_meV_per_atom": 12, "magnetic_order": "none"}, "notes_on_the_results": {"notes": ["Part of Ga 4p lies far down, among the s bands, which pull its lower mark down to −11.5 eV, and can pull its centre too, which comes out at −5.08 eV, so neither is given as a value.", "The remaining notes are on the crystal's structure and ground state.", "The crystal lies 12 meV per atom above another structure of this formula, one built by analogy with a form of SrGa₂As₂, in space group P2/m.", "In r²SCAN, a gap as narrow as this crystal's is often half the real one, or less."]}, "run_times": {"this_property": ["Our DFT code, r²SCAN single point with density of states, 2 runs (5 atoms, 9×9×9 k-mesh, 17×17×17 k-mesh for the density of states): 10 to 11 s each on 16 vCPUs (AMD EPYC).", "Of these, the runs added for the analysis of the shells (methods run: r²SCAN) used 2.7 vCPU-minutes.", "Of these, the runs added for the analysis of the band edges (methods run: r²SCAN) used 2.9 vCPU-minutes.", "A calculation may also rest on runs that weren't added for it."]}}